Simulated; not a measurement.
{"formula": "YAg6In6", "space_group": "Immm", "property": "electric field gradients and quadrupole couplings", "method": {"name": "r²SCAN", "program": "dft", "known_error": "In our tests on 74 crystals, 83 quadrupole couplings of various elements lay typically 10% from the measured ones, and within 25% four times in five, though small ones can be far off."}, "notes": ["The gradients are for atoms at rest. Vzz is the tensor's principal value of largest size. A coupling is the size of eQVzz/h, for the isotope's tabulated quadrupole moment Q (Stone, IAEA, INDC(NDS)-0833, 2021). A site's number counts its element's sites in the structure's order.", "Spin–orbit coupling is left out, which can move the gradients at and beside In. In our tests it moved some heavy elements' by next to nothing, and Bi's in Bi₂Se₃ by over half."], "caution": "Some of these results are doubtful; see the notes after them.", "values": {"sites": {"Y": {"Vzz_1e21_V_per_m2": -0.76, "asymmetry": 0.97}, "Ag1": {"Vzz_1e21_V_per_m2": -2.67, "asymmetry": 0.97}, "Ag2": {"Vzz_1e21_V_per_m2": 2.89, "asymmetry": 0.83}, "In1": {"Vzz_1e21_V_per_m2": -11.0, "asymmetry": 0.46, "Vzz_axis": "along b (towards a neighbouring In)", "isotope": "115In", "quadrupole_coupling_size_MHz": 205, "highest_NQR_line_MHz": 33.6}, "In2": {"Vzz_1e21_V_per_m2": 11.0, "asymmetry": 0.47, "Vzz_axis": "along a", "isotope": "115In", "quadrupole_coupling_size_MHz": 206, "highest_NQR_line_MHz": 33.7}, "In3": {"Vzz_1e21_V_per_m2": 11.6, "asymmetry": 0.4, "Vzz_axis": "along c", "isotope": "115In", "quadrupole_coupling_size_MHz": 217, "highest_NQR_line_MHz": 35.6}}}, "structure": {"cell": {"a": 5.782, "b": 9.569, "c": 9.771}, "sites": [["Y", "2a", 0, 0, 0], ["Ag", "4h", 0, 0.2618, 0.5], ["Ag", "8k", 0.25, 0.25, 0.25], ["In", "4g", 0, 0.3458, 0], ["In", "4i", 0, 0, 0.3416], ["In", "4j", 0.5, 0, 0.1787]], "relaxed_in": "r²SCAN", "starting_structure": "a calculated one from the Alexandria database"}, "ground_state": {"method": "r²SCAN", "program": "dft", "energy_above_hull_meV_per_atom": 1, "magnetic_order": "none"}, "notes_on_the_results": {"notes": ["By Löwdin's projections, In1's p orbital along the axis of Vzz holds 0.85 electrons, and the two across it 0.74 each on average; In2's p orbital along the axis of Vzz holds 0.60 electrons, and the two across it 0.85 each on average; In3's p orbital along the axis of Vzz holds 0.67 electrons, and the two across it 0.90 each on average. These counts move charge from anions to cations, so they compare only between sites with like neighbours, and to about 0.03 electron. In our tests such counts followed large changes of a gradient, but not always those of about 10%.", "At Y, Ag1 and Ag2, a coarser mesh of k-points may change the gradient by up to a quarter, or by 0.04 × 10²¹ V/m² where it is small.", "Where the asymmetry is near 1, Vzz's sign and axis say little."]}, "run_times": {"this_property": ["r²SCAN single point with electric field gradients, 2 runs (13 atoms): 14 s (360 k-points) and 22 s (768 k-points) on 16 vCPUs (AMD EPYC).", "r²SCAN single point (13 atoms, 360 k-points): 20 s on 16 vCPUs (AMD EPYC).", "Together these used 15 vCPU-minutes."]}}